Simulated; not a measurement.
{"formula": "Ba2YGaTe5", "space_group": "Cmc2_1", "property": "dielectric response", "method": {"name": "r²SCAN perturbation theory for the field, and r²SCAN+rVV10 finite displacements for the vibrations, at 0 K", "program": "dft", "known_error": "In our tests against measurements, in r²SCAN, electronic permittivities of main-group and closed-shell compounds were typically 4% too high (65 crystals), and static ones under 20 were 4% off (85, mostly measured at room temperature)."}, "notes": ["In our tests on crystals that have gaps under 1.5 eV and no Pb or Bi, the electronic permittivity was up to 40% off.", "The indices and the reflectance, at normal incidence, hold well below the gap and above the vibrations, and the polarisability is by Clausius and Mossotti's relation. A single permittivity is a mean over directions, and the single index and the reflectance follow from the mean electronic permittivity. The principal indices are listed lowest first, and the birefringence is their spread.", "Tensors have x along a and y in the plane of a and b, and a Born tensor is that of the atom at its site's listed position, with a row for each direction of the field. An element's sites are numbered in the structure's order.", "The listed frequencies are harmonic, at Γ and transverse, with each degenerate set given once. Stability away from Γ wasn't calculated.", "The static permittivity is for a cell that keeps its shape, so it leaves out any part from a piezoelectric strain.", "The values leave out spin–orbit coupling.", "The remaining notes are on the crystal's structure and ground state.", "Without spin–orbit coupling, a narrow gap in r²SCAN+rVV10 of a compound of Sb, Te, Hg or Tl can be too wide as well as too narrow.", "With spin–orbit coupling a gap in r²SCAN+rVV10 is usually too narrow, so it needn't be nearer the real one than the gap without."], "caution": "Some of these results are doubtful; see the notes after them.", "values": {"static_permittivity": 14.0, "electronic_permittivity": 7.57, "ionic_permittivity": 6.47, "refractive_index": 2.75, "principal_refractive_indices": [2.653, 2.749, 2.847], "birefringence": 0.195, "reflectance_below_the_gap": 0.218, "electronic_polarisability_Å3_per_formula_unit": 52.2, "static_permittivity_tensor": [[14.4, 0, 0], [0, 13.3, 0], [0, 0, 14.4]], "electronic_permittivity_tensor": [[8.11, 0, 0], [0, 7.04, 0], [0, 0, 7.56]], "born_charges_e": [{"site": "Ba1", "mean": 2.66, "tensor": [[2.49, 0, 0], [0, 2.49, 0.48], [0, 0.33, 2.98]]}, {"site": "Ba2", "mean": 2.86, "tensor": [[2.76, 0, 0], [0, 2.91, -0.47], [0, 0.05, 2.9]]}, {"site": "Y", "mean": 3.49, "tensor": [[4.36, 0, 0], [0, 3.37, -0.49], [0, -0.48, 2.75]]}, {"site": "Ga", "mean": 2.45, "tensor": [[2.96, 0, 0], [0, 2.26, 0.27], [0, 0.35, 2.15]]}, {"site": "Te1", "mean": -1.98, "tensor": [[-2.87, 0, 0], [0, -1.78, 0.09], [0, 0.09, -1.28]]}, {"site": "Te2", "mean": -2.6, "tensor": [[-3.31, 0, 0], [0, -1.74, -0.06], [0, 0, -2.75]]}, {"site": "Te3", "mean": -2.32, "tensor": [[-2.4, 0, 0], [0, -2.47, -0.02], [0, -0.12, -2.09]]}, {"site": "Te4", "mean": -2.49, "tensor": [[-2.2, 0, 0], [0, -2.74, 0], [0, -0.05, -2.54]]}, {"site": "Te5", "mean": -2.07, "tensor": [[-1.78, 0, 0], [0, -2.31, 0.11], [0, 0.2, -2.11]]}], "infrared_active_frequencies_cm-1": [22, 33, 34, 42, 47, 51, 56, 57, 59, 60, 67, 67, 75, 77, 81, 84, 86, 89, 92, 93, 97, 100, 101, 109, 113, 114, 118, 120, 123, 126, 128, 133, 136, 151, 156, 156, 158, 159, 184, 192, 227, 233], "permittivity_that_each_adds": [0.59, 0.0, 0.0, 0.4, 0.35, 0.03, 0.01, 0.32, 0.11, 0.01, 0.0, 0.01, 0.11, 0.0, 0.06, 0.0, 0.01, 0.07, 0.04, 0.0, 0.08, 0.01, 0.0, 0.41, 0.59, 0.02, 0.66, 0.04, 0.0, 0.01, 0.0, 0.04, 1.2, 0.36, 0.12, 0.0, 0.38, 0.18, 0.07, 0.06, 0.1, 0.01], "other_optical_frequencies_cm-1": [41, 48, 54, 62, 89, 101, 106, 136, 150], "highest_polar_longitudinal_frequency_cm-1": 233}, "structure": {"cell": {"a": 4.467, "b": 20.16, "c": 14.149}, "sites": [["Ba", "4a", 0, 0.1215, 0], ["Ba", "4a", 0, 0.1268, 0.3612], ["Y", "4a", 0, 0.204, 0.6625], ["Ga", "4a", 0, 0.4405, 0.2609], ["Te", "4a", 0, 0.0439, 0.653], ["Te", "4a", 0, 0.2969, 0.0175], ["Te", "4a", 0, 0.3126, 0.3168], ["Te", "4a", 0, 0.3518, 0.6795], ["Te", "4a", 0, 0.4984, 0.9207]], "relaxed_in": "r²SCAN+rVV10", "starting_structure": "a measured one from the Crystallography Open Database"}, "ground_state": {"method": "r²SCAN+rVV10", "program": "dft", "energy_above_hull_meV_per_atom": 0, "magnetic_order": "none"}, "notes_on_the_results": {"notes": ["The least direct gap is only 0.70 eV in r²SCAN+rVV10, whose gaps are usually too narrow, so the electronic permittivity and the figures that grow with it may be too large. In our tests r²SCAN's ε∞ was 7% above measurement in GaAs, but 29% in Cu₂O, whose band edge has d states.", "Of the 6.47 that the ions add to the mean permittivity, 1.20 comes from the vibration at 136 cm⁻¹ (kinetic energy 61% Y and 37% Te), 0.66 from that at 118 cm⁻¹ (60% Te and 39% Ba) and 0.59 from that at 113 cm⁻¹ (71% Te and 27% Ba). The lowest vibration that adds 0.1 or more is at 22 cm⁻¹ (63% Te and 25% Ba), and adds 0.59. The polar vibrations' mean frequency, weighted by what each adds and taken over inverse squares, is 56 cm⁻¹.", "The lowest optical vibration's kinetic energy is 63% Te and 25% Ba, and the highest one's 74% Ga and 25% Te."]}, "run_times": {"this_property": ["r²SCAN+rVV10 finite-difference Γ-point phonons with their ground state (18 atoms, 81 k-points): 27 s on one H100 GPU.", "r²SCAN DFPT permittivity and Born charges with their ground state (18 atoms, 81 k-points, further k-points of its own for the field's response): 3.2 min on 16 vCPUs (AMD EPYC).", "Together these used 51 vCPU-minutes and 27 s of an H100."]}}